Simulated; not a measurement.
{"formula": "YSeS", "space_group": "P2_1/c", "property": "relaxed structure and formation energy", "method": {"name": "r²SCAN", "program": "dft", "known_error": "On compounds other than oxides and halides in our tests, it missed measured formation enthalpies by 0.06 eV per atom and volumes by 1.6% on average. Its competing phases and elements may have used any of our builds. Put on one zero, their energies agreed within 0.13 meV per atom in nine of ten, but about one magnetic run in fifty ended in another state."}, "notes": ["A learned potential took the relaxation's first steps, and DFT finished it. No distortion of lower symmetry was looked for, except any that an order of spins or orbitals brings, so the crystal may be unstable against one.", "The hull is built from a list of measured and predicted phases of these elements, in the same method. Most of those were relaxed by a learned potential and then loosely by DFT, which in a few left the potential's cell as it was.", "In our tests the cohesive energies of 22 transition metals missed by 0.4 eV per atom on average, and a compound carries its elements' errors in proportion.", "The states at the Fermi level are averaged over about 0.1 eV.", "The formation energy is relative to hcp Y (ferromagnetic in r²SCAN, unlike the real metal; the moments lower that metal by about 40 meV per Y atom), trigonal Se and orthorhombic S₈."], "structure": {"cell": {"a": 8.033, "b": 3.992, "c": 8.096, "beta": 90.16}, "sites": [["Y", "4e", 0.2144, 0.2192, 0.3728], ["Se", "4e", 0.4978, 0.6937, 0.3794], ["S", "4e", 0.1305, 0.7405, 0.1257]], "relaxed_in": "r²SCAN", "before_relaxation": {"source": "a guess, made by putting other elements into another crystal's structure, and relaxing or resizing it with learned potentials", "space_group": "P2_1/c", "cell": {"a": 8.087, "b": 3.996, "c": 8.017, "beta": 90.14}, "sites": [["Y", "4e", 0.2146, 0.2202, 0.3721], ["Se", "4e", 0.4982, 0.6927, 0.3797], ["S", "4e", 0.1308, 0.7399, 0.1254]]}}, "values": {"formation_energy_eV_per_atom": -1.898, "energy_above_hull_meV_per_atom": 51, "cohesive_energy_eV_per_atom": 5.1, "band_gap_eV": 0.0, "states_at_fermi_level_per_eV_per_atom": 0.06, "unenhanced_sommerfeld_coefficient_mJ_per_K2_per_mol_of_atoms": 0.14, "density_g_per_cm3": 5.12, "volume_Å3_per_atom": 21.64, "magnetic_order": "none", "dimensions_of_bonding": 3, "is_polar": false, "nearest_neighbours_Å": {"Se–Se": 2.49, "Y–S": 2.77}, "neighbours": {"Y": "5 S at 2.77 to 3.05 Å and 4 Se at 2.96 to 3.10 Å", "Se": "3 Se (1 at 2.49 and 2 at 2.89 Å) and 4 Y at 2.96 to 3.10 Å", "S": "5 Y at 2.77 to 3.05 Å"}, "shortest_distances_of_other_pairs_Å": {"Y–Y": 3.99}, "lowest_mixture_of_other_formulas": [{"formula": "Y2SeS2", "space_group": "Immm", "share_of_atoms": 0.833, "formation_energy_eV_per_atom": -2.339, "structure_is_by_analogy": true}, {"formula": "Se", "share_of_atoms": 0.167}], "energy_above_that_mixture_meV_per_atom": 51}, "notes_on_the_results": {"notes": ["Through its 4 Se and 5 S, Y shares faces with 4 Y, edges with 8 Y, and corners with 4 Y.", "Another structure of this formula, one from Alexandria in space group Immm, lies 35 meV per atom below the crystal. That structure has a formation energy of −1.934 eV per atom and 24.0 Å³ per atom, and is listed with 6 atoms in its primitive cell. On its own mesh of k-points, that structure's gap is 0.9 eV in r²SCAN (a full calculation, which looks between those k-points, may find it up to 1 eV narrower, or closed).", "The relaxed crystal is itself among the listed phases, one built by analogy with a form of LaSeS.", "No lower state came from starting with parallel spins.", "It has no gap, as the valence and conduction bands overlap, by at least 0.29 eV."]}, "run_times": {"relaxation_and_ground_state": ["The learned potential PET-MAD, first guess at the structure, which DFT may not use (12 atoms): 11 s on 4 vCPUs (AMD EPYC).", "r²SCAN single point, 2 runs (12 atoms): 11 s (126 k-points, light settings) and 19 s (40 k-points, spin-polarised) on 4 vCPUs (AMD EPYC).", "r²SCAN single point, 3 runs (12 atoms): from 7 s (126 k-points, spin-polarised, light settings) to 12 s (324 k-points) on 16 vCPUs (AMD EPYC), summing to 27 s.", "r²SCAN relaxation (12 atoms, 168 k-points, 9 steps): 18 s on 16 vCPUs (AMD EPYC).", "r²SCAN single point with band energies, 3 runs (12 atoms, 192 k-points): from 9 s (bands at 51 k-points) to 17 s (bands at 242 k-points) on 16 vCPUs (AMD EPYC), summing to 39 s.", "Together these used 25 vCPU-minutes."]}}